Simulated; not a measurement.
{"formula": "C27H41NO8S", "space_group": "P1", "property": "spin–orbit splittings at the band edges", "method": {"name": "r²SCAN with spin–orbit coupling", "program": "dft", "known_error": "In our tests on 11 semiconductors with no atom heavier than tellurium, r²SCAN's split-off energies were typically 5% under the measured ones (in Carrier and Wei, arXiv:cond-mat/0403409), while its gaps are usually too narrow, and its spin splittings have had only one test against measurement (Sakano et al., arXiv:1205.3005)."}, "notes": ["The bands, and so the gap, were made self-consistent with spin–orbit coupling, with no atom moved.", "Coordinates of k are in the reciprocal axes of the conventional cell.", "The remaining notes are on the crystal's structure and ground state.", "In a crystal of molecules, the gap in r²SCAN+rVV10 was typically 35 to 45% narrower than by G₀W₀ in our tests."], "caution": "The crystal's structure or ground state is in some doubt; see the notes after the results.", "structure": {"cell": {"a": 5.961, "b": 9.18, "c": 13.043, "alpha": 90.05, "beta": 98.72, "gamma": 108.33}, "sites": [["C", "1a", 0, 0, 0], ["C", "1a", 0.0226, 0.513, 0.9809], ["C", "1a", 0.1118, 0.4627, 0.0858], ["C", "1a", 0.1404, 0.3085, 0.5278], ["C", "1a", 0.1955, 0.668, 0.9591], ["C", "1a", 0.1484, 0.3711, 0.3475], ["C", "1a", 0.2237, 0.2417, 0.6217], ["C", "1a", 0.2304, 0.305, 0.4349], ["C", "1a", 0.254, 0.0952, 0.046], ["C", "1a", 0.325, 0.1304, 0.6265], ["C", "1a", 0.402, 0.067, 0.726], ["C", "1a", 0.3941, 0.6659, 0.7101], ["C", "1a", 0.5179, 0.236, 0.1898], ["C", "1a", 0.5427, 0.7171, 0.3028], ["C", "1a", 0.6335, 0.0287, 0.7288], ["C", "1a", 0.6142, 0.9808, 0.3793], ["C", "1a", 0.6377, 0.7787, 0.7013], ["C", "1a", 0.7065, 0.9617, 0.832], ["C", "1a", 0.7169, 0.8785, 0.3225], ["C", "1a", 0.7683, 0.519, 0.9723], ["C", "1a", 0.7812, 0.7085, 0.6428], ["C", "1a", 0.8506, 0.9086, 0.1528], ["C", "1a", 0.8869, 0.4489, 0.4431], ["C", "1a", 0.9226, 0.0729, 0.9006], ["C", "1a", 0.9615, 0.8841, 0.3792], ["C", "1a", 0.9669, 0.3816, 0.5304], ["C", "1a", 0.9777, 0.4445, 0.3514], ["H", "1a", -0.0066, 0.3528, 0.1053], ["H", "1a", 0.0722, 0.0982, 0.857], ["H", "1a", 0.0312, 0.8021, 0.3455], ["H", "1a", 0.087, 0.9998, 0.3785], ["H", "1a", 0.1241, 0.714, 0.8889], ["H", "1a", 0.1244, 0.5506, 0.1448], ["H", "1a", 0.2217, 0.7485, 0.025], ["H", "1a", 0.194, 0.2873, 0.6937], ["H", "1a", 0.2207, 0.3683, 0.2764], ["H", "1a", 0.2907, 0.4529, 0.0878], ["H", "1a", 0.2624, 0.9614, 0.7406], ["H", "1a", 0.3704, 0.659, 0.9504], ["H", "1a", 0.295, 0.7169, 0.7548], ["H", "1a", 0.2896, 0.6316, 0.6329], ["H", "1a", 0.3701, 0.253, 0.4326], ["H", "1a", 0.3497, 0.0785, 0.5558], ["H", "1a", 0.4263, 0.1493, 0.7908], ["H", "1a", 0.3708, 0.7203, 0.2617], ["H", "1a", 0.4445, 0.9823, 0.3349], ["H", "1a", 0.4139, 0.5633, 0.7474], ["H", "1a", 0.5099, 0.2546, 0.2711], ["H", "1a", 0.5665, 0.3449, 0.1521], ["H", "1a", 0.5122, 0.6654, 0.3769], ["H", "1a", 0.5545, 0.9243, 0.875], ["H", "1a", 0.5837, 0.9369, 0.4555], ["H", "1a", 0.6447, 0.1752, 0.1819], ["H", "1a", 0.611, 0.645, 0.2578], ["H", "1a", 0.6405, 0.408, 0.9846], ["H", "1a", 0.7106, 0.5557, 0.8961], ["H", "1a", 0.7388, 0.0978, 0.3908], ["H", "1a", 0.6789, 0.6656, 0.5661], ["H", "1a", 0.7759, 0.1316, 0.7136], ["H", "1a", 0.7657, 0.6025, 0.0317], ["H", "1a", 0.7292, 0.2068, 0.9526], ["H", "1a", 0.7539, 0.5057, 0.4467], ["H", "1a", 0.8157, 0.6124, 0.6841], ["H", "1a", 0.898, 0.3863, 0.6024], ["H", "1a", 0.9503, 0.7947, 0.634], ["H", "1a", 0.919, 0.5001, 0.2839], ["H", "1a", 0.9462, 0.8586, 0.46], ["H", "1a", 1.0004, 0.8844, 0.9806], ["O", "1a", 0.2789, 0.143, 0.1441], ["O", "1a", 0.4143, 0.1241, 0.9946], ["O", "1a", 0.6125, 0.9126, 0.6515], ["O", "1a", 0.7367, 0.9507, 0.2205], ["O", "1a", 0.7735, 0.8345, 0.8018], ["O", "1a", 0.8358, 0.9954, 0.0696], ["O", "1a", 0.8935, 0.414, 0.7819], ["O", "1a", 0.9502, 0.8119, 0.1595], ["N", "1a", 0.8853, 0.216, 0.9265], ["S", "1a", 0.0339, 0.3774, 0.8771]], "relaxed_in": "r²SCAN+rVV10", "starting_structure": "a measured one from the Crystallography Open Database"}, "values": {"r²SCAN_gap_without_the_coupling_eV": 3.73, "r²SCAN_gap_with_the_coupling_eV": 3.73, "valence_top_at": "zone-boundary point k = (0.5, −0.5, 0)", "conduction_bottom_at": "zone-boundary point k = (0.5, −0.5, 0)", "valence_spin_splitting_meV": 0, "valence_spin_splitting_coefficient_α_eV_Å": "under 0.05", "conduction_spin_splitting_meV": 0, "conduction_spin_splitting_coefficient_α_eV_Å": "under 0.05"}, "ground_state": {"method": "r²SCAN+rVV10", "program": "dft", "energy_above_hull_meV_per_atom": 164, "magnetic_order": "none"}, "notes_on_the_results": {"notes": ["Without the coupling, neither edge is a threefold level that lies clear of the other bands, so no split-off energy is given.", "Spins at the valence edge: the band's two branches lie within 1 meV of each other. Near the zone-boundary point k = (0.5, −0.5, 0) they have no splitting that is linear in k, or one with a coefficient under 0.05 eV Å.", "Spins at the conduction edge: the band's two branches lie within 1 meV of each other. Near the zone-boundary point k = (0.5, −0.5, 0) they have no splitting that is linear in k, or one with a coefficient under 0.05 eV Å.", "The remaining notes are on the crystal's structure and ground state.", "The crystal's relaxation moved far from the starting structure.", "Its volume ends 9% smaller than in the measured structure from which it began. The calculation leaves out thermal and zero-point expansion."]}, "run_times": {"this_property": ["r²SCAN single point, 2 runs (78 atoms): 13 s (16 k-points) and 31 s (72 k-points) on 16 vCPUs (AMD EPYC).", "r²SCAN single point with band energies, 2 runs (78 atoms, 16 k-points): 29 s (bands at 33 k-points) and 59 s (bands at 88 k-points) on 16 vCPUs (AMD EPYC).", "r²SCAN+SOC single point with band energies (78 atoms, 16 k-points, with a search for the band edges over many further k-points): 5.9 min on 16 vCPUs (Intel Xeon).", "Together these used 2.2 vCPU-hours."]}}